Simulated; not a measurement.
{"formula": "Mn3Fe13", "space_group": "Amm2", "property": "orbital make-up of the electronic states", "method": {"name": "r²SCAN, with Löwdin's projections of the states", "program": "our DFT code", "known_error": "In our tests on 61 crystals, our DFT code and VASP agreed within 0.05 eV on a centre and 1 point on a share nine times in ten, but another choice of orbitals often changes a share by 10 to 60% of itself, and typically moves a centre by 0.1 eV, or by 0.3 for an early metal's d and 0.7 for a metal's p."}, "notes": ["Our DFT code projects the states on free atoms' orbitals, made orthogonal by Löwdin's method, and our own script averages over energy, so counts and shares are approximate.", "A shell's centre is the mean energy of the middle 80% of its filled states, over all its element's atoms, and its marks are the means around their 10% and 90% points. Its count includes its share of the bonds, so a formally empty shell has one too.", "Energies are from the Fermi level, and states are counted down to −12 eV. A shell may have gaps between its marks, so its centre is a mean and needn't be a level. Weight in a distant band can pull a mark far out, and the centre too.", "Densities of states are of both spins, and are converged to about 5%, except beside narrow peaks and in dips. Those at the Fermi level are averaged over about 0.1 eV, so beside a steep edge they take in its tail.", "The rest of the states lies in shells that aren't named, such as most elements' outer s, or in no orbital, as between the atoms. Most metals' empty p shells aren't projected on, so their neighbours' counts and shares take in part of that weight.", "The remaining notes are on the crystal's structure and ground state.", "r²SCAN puts the magnetic metals Cr, Fe and Co too low in energy beside many of their compounds, so one that has been made can seem unstable, most of all where that element is among its competing phases.", "r²SCAN can give a metal moments that are too large, or that the real one lacks, and can choose the wrong order."], "caution": "The crystal's structure or ground state is in some doubt; see the notes after the results.", "values": {"filled_shells": {"Mn 3d": {"electrons_per_atom": 5.7, "centre_eV": -2.76, "lower_mark_eV": -4.6, "upper_mark_eV": -0.8}, "Fe 3d": {"electrons_per_atom": 6.8, "centre_eV": -2.37, "lower_mark_eV": -4.4, "upper_mark_eV": -0.7}}, "states_at_the_fermi_level_per_eV_per_atom": 0.73, "mean_states_per_eV_per_atom_in_ranges_from_the_fermi_level": {"−1.5 to 0 eV": 1.46, "−0.3 to 0 eV": 0.79, "0 to 0.3 eV": 0.72, "0 to 1.5 eV": 0.66}, "shares_at_the_fermi_level_percent": {"Fe 3d": 69, "Mn 3d": 16, "the rest": 15}, "states_at_the_fermi_level_per_eV_per_atom_of_its_element": {"Mn 3d": 0.6, "Fe 3d": 0.62}}, "structure": {"cell": {"a": 8.085, "b": 8.264, "c": 5.785}, "sites": [["Mn", "2a", 0, 0, 0], ["Mn", "4c", 0.2495, 0, 0.2528], ["Fe", "2a", 0, 0, 0.5118], ["Fe", "2b", 0.5, 0, -0.0139], ["Fe", "2b", 0.5, 0, 0.5055], ["Fe", "4c", 0.2533, 0, 0.7406], ["Fe", "4d", 0, 0.2479, 0.2558], ["Fe", "4e", 0.5, 0.2554, 0.7471], ["Fe", "8f", 0.2494, 0.2489, -0.0017]], "relaxed_in": "r²SCAN", "starting_structure": "a calculated one from the Alexandria database"}, "ground_state": {"method": "r²SCAN", "program": "our DFT code", "energy_above_hull_meV_per_atom": 76, "magnetic_order": "ferrimagnetic"}, "notes_on_the_results": {"notes": ["Within 1.5 eV of the Fermi level the density of states, per eV and atom and averaged over about 0.1 eV, is highest (2.05) at −1.15 eV. It stays above half of that from −2.43 to −0.48 eV, which reaches beyond those 1.5 eV. Within 1.5 eV of the Fermi level it is lowest (0.49) at +0.60 eV.", "The remaining notes are on the crystal's structure and ground state.", "The crystal's relaxation moved far from the starting structure."]}, "run_times": {"this_property": ["Our DFT code, r²SCAN single point with density of states (16 atoms, 320 k-points, 1,568-point k-mesh for the density of states, spin-polarised): 4.3 min on 16 vCPUs (AMD EPYC)."]}}